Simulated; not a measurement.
{"formula": "YSF", "space_group": "Pnma", "property": "refractive index and optical absorption", "method": {"name": "r²SCAN by independent particles, moved to HSE06's gap, without excitons, local fields, phonons or spin–orbit coupling", "program": "dft", "known_error": "In our tests on 54 crystals with direct gaps over 1.2 eV, it missed the refractive index measured below the gap by 3% on average, while Abbe numbers were about a quarter too high, and absorption near the edge was often only half the measured."}, "notes": ["The remaining notes are on the crystal's structure and ground state.", "The gap in r²SCAN is typically 20 to 30% too narrow, by our tests."], "caution": "The crystal's structure or ground state is in some doubt; see the notes after the results.", "structure": {"cell": {"a": 11.446, "b": 4.02, "c": 5.347}, "sites": [["Y", "4c", 0.1467, 0.25, 0.0271], ["S", "4c", 0.1803, 0.25, 0.5269], ["F", "4c", 0.446, 0.25, 0.5546]], "relaxed_in": "r²SCAN", "starting_structure": "a calculated one from the Open Quantum Materials Database"}, "values": {"refractive_index_at_long_wavelengths": 2.04, "electronic_permittivity": 4.17, "refractive_index_at_589_nm": 2.11, "refractive_index_at_589_nm_by_polarisation": {"along a": 1.95, "along b": 2.02, "along c": 2.35}, "birefringence_at_long_wavelengths": 0.337, "birefringence_at_589_nm": 0.401, "abbe_number": 20, "onset_of_direct_absorption_at_1_per_μm_eV": 4.5, "onset_above_band_gap_eV": 0.33, "onset_of_direct_absorption_at_10_per_μm_eV": 4.57, "direct_absorption_at_589_nm_per_μm": 0, "efficiency_of_an_ideal_solar_cell_0.5_μm_thick_by_direct_absorption_percent": 0.0}, "ground_state": {"method": "r²SCAN", "program": "dft", "energy_above_hull_meV_per_atom": 30, "magnetic_order": "none"}, "notes_on_the_results": {"notes": ["Every transition is moved up by 0.70 eV, which makes the least direct gap 4.49 eV, as in HSE06. The band gap in HSE06 is 4.17 eV, and without phonons nothing is absorbed between the two.", "The transition across r²SCAN's least direct gap, at Γ, is allowed: its Kane energy 2|p|²/m is 2.05 eV, as a mean over polarisations (0.00 along a, 0.00 along b and 6.1 along c). That is summed over the 2 transitions within about 0.03 eV of the lowest. Another strong transition lies only 0.10 eV higher, and isn't counted.", "Some polarisation reaches 1 per μm at 4.49 eV, and at 4.73 eV all of them do, a spread of 0.25 eV. By axis, it is first reached at 4.73 eV along a, 4.51 eV along b and 4.49 eV along c.", "Up to 11 eV, the mean ε₂, smoothed by 0.1 eV, has peaks of 6.2 at 5.0 eV, 5.7 at 7.1 eV and 5.4 at 8.7 eV.", "The onsets share the error of HSE06's gap. In our tests on crystals other than halides to which it gave 4 to 6 eV, HSE06 missed 14 measured band gaps by 0.4 eV on average, nearly always too narrow, and 28 edges of absorption by as much, either way.", "The remaining notes are on the crystal's structure and ground state.", "The crystal lies 30 meV per atom above another structure of this formula, one from the Materials Project in space group P4/nmm."]}, "run_times": {"this_property": ["HSE06 single point with band energies (12 atoms, 30 k-points, bands at 5 k-points): 13 s on 16 vCPUs (AMD EPYC).", "r²SCAN single point with independent-particle optics (12 atoms, 72 k-points, 116 bands, k·p interpolation between the k-points): 64 s on 4 vCPUs (AMD EPYC).", "r²SCAN single point with independent-particle optics (12 atoms, 72 k-points, 1 k-point for the optics, 46 empty bands): 14 s on 4 vCPUs (AMD EPYC).", "Together these used 8.7 vCPU-minutes."]}}